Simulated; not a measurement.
{"formula": "CaV2O5", "space_group": "Pmmn", "property": "relaxed structure and formation energy", "method": {"name": "r²SCAN+U (U = 1 eV on V)", "program": "dft", "known_error": "On oxides and halides with a U in our tests, it missed measured formation enthalpies by 0.03 eV per atom and volumes by 1% on average. Its competing phases and elements may have used one too. Put on one zero, their energies agreed within 0.13 meV per atom in nine of ten, but about one magnetic run in fifty ended in another state."}, "notes": ["A learned potential took the relaxation's first steps, and DFT finished it. No distortion of lower symmetry was looked for, except any that an order of spins or orbitals brings, so the crystal may be unstable against one.", "The hull is built from a list of measured and predicted phases of these elements, in the same method. Most of those were relaxed by a learned potential and then loosely by DFT, which in a few left the potential's cell as it was.", "The energies of the metals with a U, and of O₂, F₂ and Cl₂, each have a shift that is fitted to measured formation enthalpies.", "A label such as O1 counts that element's sites, in the structure's order.", "The formation energy is relative to fcc Ca, V's fitted energy and O₂'s fitted energy.", "In our tests on six oxides and oxyhalides of Ti or V with one d electron, the gap in r²SCAN with a U was 0.1 to 0.7 eV too narrow in three, but about 0.8 too wide in the three whose measured gaps are only 0.1 to 0.2 eV.", "r²SCAN+U can choose the wrong magnetic order, or give one to a crystal that really has none.", "A U can give moments to a compound with one d electron that really has none, as it does the metal SrVO₃, and VO₂, whose ions really pair."], "caution": "Some of these results are doubtful; see the notes after them.", "structure": {"origin_choice": 2, "cell": {"a": 3.57, "b": 11.334, "c": 4.943}, "sites": [["Ca", "2a", 0.25, 0.25, 0.1525], ["V", "4e", 0.25, 0.5966, 0.3878], ["O", "2b", 0.25, 0.75, 0.5463], ["O", "4e", 0.25, 0.0745, 0.4644], ["O", "4e", 0.25, 0.6242, 0.0601]], "relaxed_in": "r²SCAN+U (U = 1 eV on V)", "before_relaxation": {"source": "a calculated one from the Materials Project", "space_group": "Pmmn", "origin_choice": 2, "cell": {"a": 3.573, "b": 11.333, "c": 4.958}, "sites": [["Ca", "2a", 0.25, 0.25, 0.1498], ["V", "4e", 0.25, 0.5965, 0.3876], ["O", "2b", 0.25, 0.75, 0.5486], ["O", "4e", 0.25, 0.0743, 0.4668], ["O", "4e", 0.25, 0.6238, 0.0577]]}}, "values": {"formation_energy_eV_per_atom": -2.814, "energy_above_hull_meV_per_atom": 0, "band_gap_eV": 1.69, "gap_is_direct": false, "least_direct_gap_eV": 1.71, "density_g_per_cm3": 3.69, "volume_Å3_per_atom": 12.5, "magnetic_order": "antiferromagnetic", "kind_of_order_is_decided_in_this_method": true, "net_moment_μB_per_formula_unit": 0.0, "dimensions_of_bonding": 3, "is_polar": false, "nearest_neighbours_Å": {"V–O": 1.65, "Ca–O": 2.32}, "neighbours": {"Ca": "8 O (2 at 2.32, 4 at 2.51 and 2 at 2.52 Å)", "V": "5 O (1 at 1.65 and 4 at 1.91 to 1.98 Å) [VO₅ square pyramid]", "O1": "2 V at 1.91 Å (131° apart) and 2 Ca at 2.32 Å", "O2": "3 V (2 at 1.94 and 1 at 1.98 Å) and 1 Ca at 2.52 Å", "O3": "1 V at 1.65 Å and 2 Ca at 2.51 Å"}, "shortest_distances_of_other_pairs_Å": {"V–V": 3.04, "Ca–V": 3.37, "Ca–Ca": 3.57}, "lowest_mixture_of_other_formulas": [{"formula": "Ca2V2O7", "space_group": "P-1", "share_of_atoms": 0.688, "formation_energy_eV_per_atom": -2.925, "structure_is_from": "the Materials Project"}, {"formula": "V2O3", "space_group": "C2/c", "share_of_atoms": 0.312, "formation_energy_eV_per_atom": -2.517, "structure_is_from": "the Materials Project"}], "energy_above_that_mixture_meV_per_atom": -16}, "measured": ["Measurements find no magnetic order, by magnetisation and electron spin resonance (with a spin-singlet ground state; Onoda and Nishiguchi, Journal of Solid State Chemistry, 1996)."], "notes_on_the_results": {"notes": ["Through its 8 O, Ca shares faces with 2 Ca, edges with 4 V, and corners with 6 V. Through its 5 O, V shares edges with 2 Ca and 2 V, and corners with 3 Ca and 3 V (V–O–V 131 to 133°).", "Learned potentials relaxed some other structures of this formula and put them higher, and DFT didn't calculate them. The nearest is in space group Cmcm, and is estimated to lie about 75 meV per atom higher.", "The relaxed crystal is itself among the listed phases, one from the Materials Project, and the Materials Project or the COD lists a sample in its space group.", "Occupations of the d shells' natural orbitals, out of 1 for each spin, with U = 1 eV on V: V, majority 0.98, 0.35, 0.29, 0.28, 0.26 and minority 0.30, 0.25, 0.23 × 2, 0.10.", "The electrons with a U may settle in several states, and this is the lowest that a search found in this cell.", "The band gap is indirect, from a point near k = (0.44, 0, 0) to a point near k = (0.46, 0.48, 0.5). The least direct gap lies at a point near k = (0.46, 0.48, 0.5). Here k is in the reciprocal axes of the conventional cell."]}, "run_times": {"relaxation_and_ground_state": ["r²SCAN+U single point, 14 runs: from 4 s (16 atoms, 24 k-points, spin-polarised, light settings) to 18 s (32 atoms, 24 k-points, spin-polarised, light settings) on 4 vCPUs (AMD EPYC), summing to 3.0 min.", "r²SCAN+U single point, 6 runs (spin-polarised): from 8 s to 11 s (both of those: 32 atoms, 24 k-points, light settings) on 16 vCPUs (AMD EPYC), summing to 54 s.", "r²SCAN+U search for the lowest filling of the orbitals, 2 runs (16 atoms, 18 k-points, spin-polarised, light settings): 13 s each on 4 vCPUs (AMD EPYC).", "r²SCAN+U relaxation, 2 runs (16 atoms, 48 k-points, spin-polarised): 11 s (7 steps) and 11 s (5 steps) on 16 vCPUs (AMD EPYC).", "r²SCAN+U single point with band energies, 3 runs (16 atoms, 216 k-points, spin-polarised): from 16 s (bands at 86 k-points) to 19 s (bands at 121 k-points) on 16 vCPUs (AMD EPYC), summing to 52 s.", "Together these used 48 vCPU-minutes."]}}